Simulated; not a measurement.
{"series": "Exchange of iPr in Sn(iPr)(NMe2)3 with a co-reactant, in the gas", "what_changes": "the co-reactant", "about": "These values are gathered from the members' own records, and the series may have further members that aren't given here. A pair of members is compared in the methods that have both. The methods disagree on it if two put it in opposite orders, each by more than any stated margin, and it's otherwise too close to tell if one is within that margin. Signs are counted likewise. A percentage is null where the mean size is within the margin. Agreement between methods doesn't show that they're right.", "quantities": [{"quantity": "the reaction's enthalpy at 298 K, in kJ/mol", "methods_and_checks": ["Single points, in Gaussian bases, on PBE0-D3(BJ) structures, with shared vibrational and spin–orbit terms. CCSD(T) is in a triple-zeta basis, with MP2's correction to quadruple zeta. A member may never have been made. The check that follows covers only the members that are marked as within it. On 30 measured exchange enthalpies (nearly all the mean, per ligand, of replacing all of a centre's halides, methyls or hydrides with HF or water), ωB97M-V is off by a mean of 5 kJ/mol (11%), and passes the marks that were set beforehand."], "members": [{"member": "HF, which leaves F on the centre and gives H–iPr", "ωB97M-V": -86.4, "PBE0-D3(BJ)": -81.5, "r²SCAN-D4": -97.3, "ωB97M(2)": -87.5, "CCSD(T)": -78.3}, {"member": "NH3, which leaves NH2 on the centre and gives H–iPr", "ωB97M-V": -20.5, "PBE0-D3(BJ)": -18.5, "r²SCAN-D4": -24.5, "ωB97M(2)": -22.5, "CCSD(T)": -20.3}, {"member": "H2O, which leaves OH on the centre and gives H–iPr", "ωB97M-V": -44.8, "PBE0-D3(BJ)": -41.2, "r²SCAN-D4": -53.0, "ωB97M(2)": -47.7, "CCSD(T)": -42.3}], "agreement": {"margin": 4.0, "all methods": {"on_each_member's_sign": {"agree": 3, "disagree": 0}, "on_each_pair's_order": {"agree": 3, "disagree": 0}}, "PBE0-D3(BJ) against ωB97M-V": {"on_each_member's_sign": {"agree": 3, "disagree": 0}, "on_each_pair's_order": {"agree": 3, "disagree": 0}, "mean_difference": 3.5, "mean_absolute_difference_as_percent_of_the_mean_size": 6.9, "mean_absolute_difference_in_changes_between_members_as_percent_of_their_mean_size": 4.4}, "r²SCAN-D4 against ωB97M-V": {"on_each_member's_sign": {"agree": 3, "disagree": 0}, "on_each_pair's_order": {"agree": 3, "disagree": 0}, "mean_difference": -7.7, "mean_absolute_difference_as_percent_of_the_mean_size": 15.2, "mean_absolute_difference_in_changes_between_members_as_percent_of_their_mean_size": 10.5}, "ωB97M(2) against ωB97M-V": {"on_each_member's_sign": {"agree": 3, "disagree": 0}, "on_each_pair's_order": {"agree": 3, "disagree": 0}, "mean_difference": -2.0, "mean_absolute_difference_as_percent_of_the_mean_size": 4.0, "mean_absolute_difference_in_changes_between_members_as_percent_of_their_mean_size": 2.7}, "CCSD(T) against ωB97M-V": {"on_each_member's_sign": {"agree": 3, "disagree": 0}, "on_each_pair's_order": {"agree": 3, "disagree": 0}, "mean_difference": 3.6, "mean_absolute_difference_as_percent_of_the_mean_size": 7.1, "mean_absolute_difference_in_changes_between_members_as_percent_of_their_mean_size": 12.0}}}, {"quantity": "the saddle point's enthalpy over the separate reactants at 298 K, in kJ/mol", "methods_and_checks": ["Single points, in Gaussian bases, on PBE0-D3(BJ) structures, with shared vibrational and spin–orbit terms. CCSD(T) is in a triple-zeta basis, with MP2's correction to quadruple zeta. A member may never have been made. The check that follows covers only the members that are marked as within it. A check on 9 measured activation energies (of β-hydride elimination from alkyls of B, Al and Ga, and of the decay of SiH4, Si2H6 and GeH4) missed its marks, as only 5 gave a saddle in PBE0. With ωB97M-V added for such saddles, 9 of the same cases give one, and ωB97M-V is off by a mean of 10 kJ/mol (6.3%), and most on Si2H6, whose saddle lies under its products. Its changes between like molecules are 83% off, and too few are clear for a verdict. Any complex of the two reactants isn't calculated here. Where a Lewis acid meets a base such as NH3 or H2O, the barrier from their complex can be higher by 100 kJ/mol or more."], "members": [{"member": "HF, which leaves F on the centre and gives H–iPr", "ωB97M-V": 88.5, "PBE0-D3(BJ)": 83.0, "r²SCAN-D4": 62.9, "ωB97M(2)": 92.5, "CCSD(T)": 98.9}, {"member": "NH3, which leaves NH2 on the centre and gives H–iPr", "ωB97M-V": 168.7, "PBE0-D3(BJ)": 155.7, "r²SCAN-D4": 144.8, "ωB97M(2)": 171.4, "CCSD(T)": 172.3}, {"member": "H2O, which leaves OH on the centre and gives H–iPr", "ωB97M-V": 140.8, "PBE0-D3(BJ)": 131.5, "r²SCAN-D4": 114.8, "ωB97M(2)": 142.7, "CCSD(T)": 146.7}], "agreement": {"margin": 4.0, "all methods": {"on_each_member's_sign": {"agree": 3, "disagree": 0}, "on_each_pair's_order": {"agree": 3, "disagree": 0}}, "PBE0-D3(BJ) against ωB97M-V": {"on_each_member's_sign": {"agree": 3, "disagree": 0}, "on_each_pair's_order": {"agree": 3, "disagree": 0}, "mean_difference": -9.27, "mean_absolute_difference_as_percent_of_the_mean_size": 7.0, "mean_absolute_difference_in_changes_between_members_as_percent_of_their_mean_size": 9.4}, "r²SCAN-D4 against ωB97M-V": {"on_each_member's_sign": {"agree": 3, "disagree": 0}, "on_each_pair's_order": {"agree": 3, "disagree": 0}, "mean_difference": -25.2, "mean_absolute_difference_as_percent_of_the_mean_size": 19.0, "mean_absolute_difference_in_changes_between_members_as_percent_of_their_mean_size": 2.6}, "ωB97M(2) against ωB97M-V": {"on_each_member's_sign": {"agree": 3, "disagree": 0}, "on_each_pair's_order": {"agree": 3, "disagree": 0}, "mean_difference": 2.87, "mean_absolute_difference_as_percent_of_the_mean_size": 2.2, "mean_absolute_difference_in_changes_between_members_as_percent_of_their_mean_size": 2.6}, "CCSD(T) against ωB97M-V": {"on_each_member's_sign": {"agree": 3, "disagree": 0}, "on_each_pair's_order": {"agree": 3, "disagree": 0}, "mean_difference": 6.63, "mean_absolute_difference_as_percent_of_the_mean_size": 5.0, "mean_absolute_difference_in_changes_between_members_as_percent_of_their_mean_size": 8.5}}}]}